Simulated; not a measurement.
{"fragment": "SiCl4", "formula": "SiCl4", "covered_by": "F*, 16 in the cell, or 10.1 a nm²", "face": "MnP-type RhSi(011)", "about": "Part of a network of reactions for the thermal atomic layer deposition of RhSi on itself. The slab was cut from the crystal at rev-vdW-DF2's lattice (a = 5.570, b = 3.107, c = 6.393 Å), and is 7.0 Å thick, with its lowest 50% of atoms held and Si outermost. In rev-vdW-DF2 it had the lowest surface energy of 38 endings of 9 low-index faces that aren't polar, each in its smallest cell, at chemical potentials midway between those of the film's equilibria with its two neighbouring solids. In rev-vdW-DF2's tests of this slab with Cl, CO and an adatom, a finer k-mesh than the energies' moved an energy of adsorption by up to 0.02 eV (1.2%), and more held layers by 0.05 eV (3.8%), where the percentages are of those energies' mean size. The film is taken to be this form of the crystal, though it may grow in another, or be amorphous.", "method": "Plane-wave PAW DFT in our DFT code. rev-vdW-DF2 made the structures and vibrations, from starts that learned potentials proposed, and r²SCAN+rVV10, optB88-vdW and RPBE are single points on those structures. optB88-vdW is close kin to rev-vdW-DF2, so their agreement shows little. RPBE has no dispersion, so it binds large fragments too weakly, to the slab and to each other. A star marks what is adsorbed. Energies are electronic, with no zero-point energy unless they say so. PET-MAD ran with D3 dispersion. The slab is Rh48Si48, with its lowest 48 atoms held, in a cell of 1.58 nm² by 27.5 Å, with a dipole correction. Its k-mesh is 2×2 shifted for structures and 2×2 shifted for energies, which are extrapolated from a Gaussian smearing of 0.2 eV. Each energy had a search for lower electronic states. rev-vdW-DF2's also tested for a magnet, and the other methods have spin only where it found one. In a bond or a structure the slab's atoms are marked (s) and the layer's (l), and z is from the slab's highest atom under the layer alone. Atoms count as bonded within 1.22 times the sum of their covalent radii plus 0.1 Å, and hollows of different stacking aren't told apart. Wavenumbers are with the slab held still, so by the reduced mass the stretch of a bond to one of its atoms is too low, by up to about half where that atom is much the lighter. The layer is held still too, so the stretch of a heavy atom's bond to one of its light atoms can be several times too low. The layer's copies are spectators, and whatever the equation names is added to them. Every structure has that same count, which stay whole on the slab but are arranged anew, and its energy is taken against the layer alone, as its own search arranged it, which needn't be the lowest way. What is added can squeeze the spectators into the rest of a small cell, which can cost more than on a wide face at this coverage. Only a metal atom that is added, bare or in a complex, may bond to spectators, and not if one of its ligands is their like. Any other bond to one counts as another species, and so as another step. Whether such a layer would form, or last at a process's temperature, isn't tested here.", "the_layer_alone_in_rev-vdW-DF2": {"copies_by_their_bonds": {"F to 1 Si": 13, "F to 1 Rh and 1 Si": 3}, "it_rebuilds_the_face": "It moves atoms of the slab by up to about 1.8 Å."}, "known_errors": ["Against 9 binding energies of H, O and small molecules on Ru, Rh and Ir, derived from measurements, the mean absolute error was 0.33 eV (29% of the mean size) in rev-vdW-DF2, 0.49 (43%) in r²SCAN+rVV10, 0.33 (29%) in optB88-vdW and 0.29 (25%) in RPBE. In rev-vdW-DF2, all of them were too strong. RPBE's error is mostly that of NH₃ and two alkanes, which it binds too weakly or not at all. In rev-vdW-DF2, 7 differences between them of over 0.2 eV (0.61 on average) were 25% off, and 100% had the right sign. So rev-vdW-DF2 missed our pass mark (0.2 eV and 25%, with differences under 50% off and 85% right in sign). Trends between faces are barely tested. No measured case had a halogen, a precursor or a large ligand, or was on Mo or a compound.", "That check is of clean faces. Among spectators only two values were checked, water's binding among O on Ru and CO's barrier to burning among O on Rh (with 0.44 of a layer, against the measured 0.5), and the mean absolute error was 0.18 eV (20% of the mean size) in rev-vdW-DF2, 0.33 (37%) in r²SCAN+rVV10, 0.18 (21%) in optB88-vdW and 0.27 (30%) in RPBE. These are too few for a pass.", "A lower arrangement may exist. A fragment that is no step's reactant has seldom had such a start.", "Of 161 random states and tops on covered faces, a search twice as long from another seed found one lower by over 0.1 eV for 29 (18%), by 1.12 eV at most, and only a higher one for 25. It found one for 1 of the 2 that had none.", "In 14 random cases with no spin in the narrower cells, VASP's r²SCAN+rVV10 gave the saddles' heights over their two ends within 0.008 eV of this program's on average (1.0% of their mean size), and 0.04 eV at worst."], "search": "The learned potential PET-MAD relaxed 112 starts, and then 64 changes to the lowest. The starts brought the free molecule down onto the layer or into a hole in it, or took its poses from the clean face, so a lower form may lie behind a barrier. Some were set aside, as one of the slab's atoms left its site (11 starts); a spectator rose out of contact with the slab (2 starts). Another learned potential relaxed the lowest again. DFT relaxed 5 of the proposed structures.", "reaction": "SiCl4(g) → SiCl4*", "its_energy_eV": {"covered": {"rev-vdW-DF2": -0.47, "r²SCAN+rVV10": -0.57, "optB88-vdW": -0.64, "RPBE": 0.43, "range": "1.07 eV, 203% of their mean size (0.17 eV without RPBE)", "signs": "differ, but only by RPBE's"}, "clean": {"rev-vdW-DF2": -0.43, "r²SCAN+rVV10": -0.51, "optB88-vdW": -0.56, "RPBE": 0.28}}, "rise_from_the_clean_face_eV": {"rev-vdW-DF2": -0.04, "r²SCAN+rVV10": -0.06, "optB88-vdW": -0.08, "RPBE": 0.15, "range": "0.23 eV, of values near zero (0.04 eV without RPBE)", "signs": "differ, but only by RPBE's"}, "in_rev-vdW-DF2": {"bonded": "no bond to the slab", "bonded_on_the_clean_face": "no bond to the slab", "bonds_to_the_slab_Å": "none, and the nearest contact is 2.83 Å", "own_bonds_Å": {"Cl1–Si2": 2.09, "Si2–Cl3": 2.02, "Si2–Cl4": 2.02, "Si2–Cl5": 2.02}, "bader_charge_e": 0.09, "bader_charges_e": {"Cl1": -0.69, "Si2": 2.85, "Cl3": -0.69, "Cl4": -0.69, "Cl5": -0.69}, "work_function_eV": {"the_layer_alone": 6.79, "with_it": 6.36}, "wavenumbers_cm-1": "12 19 24 43 50 76 138 151 198 205 214 386 519 605 611", "to_the_nearest_spectators_Å": ["Cl1–F(l) 3.04", "Cl4–F(l) 3.21", "Cl1–F(l) 3.32"], "structure_Å": "Cl1 0.00 0.00 0.81; Si2 0.42 0.54 2.78; Cl3 -1.35 0.52 3.76; Cl4 1.23 2.40 2.80; Cl5 1.71 -0.82 3.55; F(l) -3.00 0.47 0.62; F(l) 2.69 2.03 -0.04; F(l) 1.95 -2.67 0.56"}, "doubts": ["Some of these results are doubtful; see the notes after them."], "notes_on_the_results": {"doubts": ["SiCl4*, with the layer, moves an atom of the slab by about 1.74 Å, so it doesn't simply lie on the face as that was cut."]}, "run_times": ["a search for a fragment's layers with the learned potential PET-MAD (128 atoms): 7,575 s on 16 vCPUs (AMD EPYC).", "anneals by molecular dynamics, and relaxations with a learned potential, and not DFT (112 atoms): 118 s on one shared H100.", "relaxations with a learned potential, and not DFT, 2 runs (112 to 117 atoms): 1 to 3 s each on one shared H100.", "rev-vdW-DF2 relaxation of a slab in our DFT code, 10 runs (112 to 117 atoms): 86 to 911 s each on 16 vCPUs (AMD EPYC, Intel Xeon).", "rev-vdW-DF2 single point on a slab in our DFT code, with a search for lower electronic states, 6 runs (112 to 117 atoms): 36 to 1,069 s each on 16 vCPUs (AMD EPYC, Intel Xeon).", "a search for a fragment's poses with the learned potential PET-MAD (101 atoms): 840 s on 16 vCPUs (AMD EPYC).", "a search for a fragment's poses among spectators with the learned potential PET-MAD (117 atoms): 831 s on 16 vCPUs (AMD EPYC).", "r²SCAN+rVV10 single point on a slab in our DFT code, with a search for lower electronic states, 3 runs (112 to 117 atoms): 174 to 224 s each on 16 vCPUs (AMD EPYC).", "optB88-vdW single point on a slab in our DFT code, with a search for lower electronic states, 3 runs (112 to 117 atoms): 39 to 183 s each on 16 vCPUs (AMD EPYC, Intel Xeon).", "RPBE single point on a slab in our DFT code, with a search for lower electronic states, 3 runs (112 to 117 atoms): 34 to 70 s each on 16 vCPUs (AMD EPYC, Intel Xeon).", "rev-vdW-DF2 force constants of an adsorbate by finite differences in our DFT code (117 atoms): 697 s on 16 vCPUs (AMD EPYC)."]}